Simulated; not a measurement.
{"formula": "BaRhZnIn", "space_group": "R3m", "property": "plasma frequency and Fermi velocity", "method": {"name": "r²SCAN", "program": "The DFT code and BoltzTraP2 26.3.1", "known_error": "In our tests on 28 metals, its plasma frequencies missed the measured ones by 13% in the median and were mostly too high, most of all in the magnets Fe and FeSn, at 1.7 and 2.6 times the measured."}, "notes": ["BoltzTraP2 interpolated the bands from 264 irreducible k-points. The sums over the Fermi surface are at 300 K, without spin–orbit coupling. The plasma frequency is Drude's, unscreened. All electrons are taken to have one mean free path λ, which isn't calculated. Correlations that make electrons heavier are left out."], "values": {"plasma_frequency_eV": 3.64, "rms_fermi_velocity_1e5_m_per_s": 3.88, "resistivity_times_mean_free_path_1e-16_ohm_m2": 17.5, "lowest_plasma_frequency_eV": 2.15, "highest_plasma_frequency_eV": 4.2, "resistivity_times_mean_free_path_along_best_axis_1e-16_ohm_m2": 14.9, "resistivity_times_mean_free_path_along_worst_axis_1e-16_ohm_m2": 27.0}, "structure": {"cell": {"a": 4.44, "c": 18.409}, "sites": [["Ba", "3a", 0, 0, 0], ["Rh", "3a", 0, 0, 0.2024], ["Zn", "3a", 0, 0, 0.5371], ["In", "3a", 0, 0, 0.8086]], "relaxed_in": "r²SCAN", "starting_structure": "a calculated one from the Alexandria database"}, "ground_state": {"method": "r²SCAN", "program": "dft", "energy_above_hull_meV_per_atom": 88, "magnetic_order": "none"}, "notes_on_the_results": {"notes": ["The plasma frequency is 4.20 eV in the ab plane and 2.15 along c, with a root mean square of 3.64. On their own k-mesh, these sums have 0.88 states per eV and atom at the Fermi level.", "The resistivity times λ is 14.9 × 10⁻¹⁶ Ω m² in the ab plane and 27.0 along c, with a harmonic mean of 17.5."]}, "run_times": {"this_property": ["r²SCAN single point with band energies, 3 runs (4 atoms, 500 k-points): from 12 s (bands at 98 k-points) to 17 s (bands at 320 k-points) on 4 vCPUs (AMD EPYC), summing to 44 s.", "BoltzTraP2, band interpolation and Boltzmann transport, 2 runs (4 atoms, 3 bands): 8 s (264 irreducible k-points) and 9 s (98 irreducible k-points) on 4 vCPUs (AMD EPYC).", "Together these used 4.1 vCPU-minutes."]}}